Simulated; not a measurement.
{"formula": "Cr2VS4", "space_group": "C2/m", "property": "electronic permittivity and Born charges", "method": {"name": "HSE06 perturbation theory, with the ions held, on the structure from r²SCAN, in its magnetic order and averaged over that order's domains", "program": "dft", "known_error": "In our tests of HSE06 on 15 magnetic insulators, beside four in which it gave no value or didn't finish, the electronic permittivity was typically 6% from the measured one, and no crystal's mean error was much over 10%, except in two compounds of Eu, whose values were 20 and 51% too high."}, "notes": ["The indices and the reflectance, at normal incidence, hold well below the gap and above the vibrations, and the polarisability is by Clausius and Mossotti's relation. A single permittivity is a mean over directions, and the single index and the reflectance follow from the mean electronic permittivity. The principal indices are listed lowest first, and the birefringence is their spread.", "Tensors have x along a and y in the plane of a and b, and a Born tensor is that of the atom at its site's listed position, with a row for each direction of the field. An element's sites are numbered in the structure's order.", "The structure's stability wasn't tested in HSE06.", "The remaining notes are on the crystal's structure and ground state.", "r²SCAN can choose the wrong magnetic order, or give one to a crystal that really has none."], "caution": "Some of these results are doubtful; see the notes after them.", "structure": {"cell": {"a": 12.825, "b": 3.415, "c": 6.045, "beta": 117.54}, "sites": [["Cr", "4i", 0.2569, 0, 0.2724], ["V", "2a", 0, 0, 0], ["S", "4i", 0.128, 0, 0.4556], ["S", "4i", 0.3661, 0, 0.0309]], "relaxed_in": "r²SCAN", "starting_structure": "a calculated one from the Alexandria database"}, "values": {"electronic_permittivity": 8.89, "refractive_index": 2.98, "principal_refractive_indices": [2.912, 2.987, 3.044], "birefringence": 0.132, "reflectance_below_the_gap": 0.248, "electronic_polarisability_Å3_per_formula_unit": 20.3, "electronic_permittivity_tensor": [[8.48, 0, -0.01], [0, 9.26, 0], [-0.01, 0, 8.92]], "born_charges_e": [{"site": "Cr", "mean": 2.47, "tensor": [[2.05, 0, -0.41], [0, 2.78, 0], [-0.44, 0, 2.57]]}, {"site": "V", "mean": 1.01, "tensor": [[1.5, 0, 0.59], [0, 0.82, 0], [0.55, 0, 0.7]]}, {"site": "S1", "mean": -1.35, "tensor": [[-1.01, 0, -0.04], [0, -1.28, 0], [0.17, 0, -1.77]]}, {"site": "S2", "mean": -1.62, "tensor": [[-1.8, 0, 0.15], [0, -1.91, 0], [-0.01, 0, -1.15]]}]}, "ground_state": {"method": "r²SCAN", "program": "dft", "energy_above_hull_meV_per_atom": 0, "magnetic_order": "antiferromagnetic"}, "notes_on_the_results": {"notes": ["Where the gap without exact exchange is narrow or closed, as it is here, HSE06's electronic permittivity can be far off.", "The remaining notes are on the crystal's structure and ground state.", "Learned potentials relaxed some other structures of this formula and put them higher, and DFT didn't calculate them, so one may still be lower.", "In its magnetic order, a distortion strains the crystal by up to 0.3% and shifts atoms by up to 0.04 Å, which is averaged out in the structure that is given.", "Without a U, the gap in r²SCAN of a compound with moments on an open d shell can be several times too narrow."]}, "run_times": {"this_property": ["HSE06 single point (14 atoms, 48 k-points, spin-polarised): 40 s on 16 vCPUs (AMD EPYC).", "HSE06 DFPT permittivity and Born charges with their ground state (14 atoms, 48 k-points, further k-points of its own for the field's response, spin-polarised): 8.3 min on 32 vCPUs (AMD EPYC).", "Together these used 4.6 vCPU-hours."]}}